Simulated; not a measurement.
{"property": "core-level binding energies and their shifts (XPS)", "surface": "hydroxylated wurtzite ZnO(0001), with 5.6 bridging OH per nm²", "species": "What this step leaves on the surface.", "step": "Co-reactant's ligand exchange, on hydroxylated wurtzite ZnO(0001), with 5.6 bridging OH per nm²: first Sn(NMe₂)₄ binds at O–H and loses NMe₂ as HNMe₂; and in this step H₂O replaces the grafted group's NMe₂ with OH, releasing HNMe₂", "equation": "O–Sn(NMe₂)₃* + H₂O → O–Sn(NMe₂)₂(OH)* + HNMe₂", "notation": "A star marks what is bound to the surface. The atoms before a grafted atom count the surface's hydrogens that its ligands have taken, and it may be bonded to more. NMe₂ is dimethylamido.", "molecules": ["Sn(NMe₂)₄, tetrakis(dimethylamido)tin (TDMASn)", "H₂O, water", "HNMe₂, dimethylamine"], "structure_from": "r²SCAN+rVV10 in our DFT code relaxed it, after a search with a learned potential. In that functional the step's energy is -0.81 eV, where a negative one is downhill. That doesn't show that the step occurs, and the product may have lower forms.", "series": ["Core levels after a step on several surfaces: first Sn(NMe₂)₄ binds at X–H and loses NMe₂ as HNMe₂; and in this step H₂O replaces the grafted group's NMe₂ with OH, releasing HNMe₂, changing the surface", "Core levels after a step on hydroxylated wurtzite ZnO(0001), with 5.6 bridging OH per nm²: first SnL₄ binds at O–H and loses L as HL; and in this step H₂O replaces the grafted group's L with OH, releasing HL, changing the ligand L", "Core levels after a step on hydroxylated wurtzite ZnO(0001), with 5.6 bridging OH per nm²: first a precursor of Sn binds at O–H and loses NMe₂ as HNMe₂; and in this step H₂O replaces the grafted group's NMe₂ with OH, releasing HNMe₂, changing the rest of the precursor"], "slab": "The slab was cut from the bulk crystal, with 4 bilayers, of which the lowest 2 are held. It has one OH for every two top Zn, at places that were sought with the learned potential PET-MAD and ranked in r²SCAN+rVV10. Its back has H on half of the O, which fills its bands. Here its cell has 55 O, 48 Zn, 24 H, Sn, 4 C and 2 N in all, on 1.08 nm², which makes 0.92 of the added species per nm². The slab is undoped, so the field of the crystal's spontaneous polarisation isn't screened by carriers.", "definition": "A binding energy is the energy that takes one electron out of that atom's core shell, with the other electrons relaxed and the nuclei held, as in the main line of an X-ray photoelectron spectrum (XPS). It counts from the clean face's vacuum level, with the substrate's own lines held where they are on the clean face, as spectra are aligned in practice. A measured spectrum counts from the sample's Fermi level, and so lies several eV lower, so it's the distances between the lines here, the substrate's included, that compare with one. A shift is this line less the other, so that a positive one is a higher binding energy. Its initial-state part is the change in the depth of the shell's Kohn–Sham level without a hole, and its final-state part is the rest, which is negative where the hole is better screened. Satellites, multiplets and vibrations are left out.", "method": "Plane-wave PAW DFT in VASP 6.6.1, in r²SCAN, HSE06 and PBEsol, all on that one structure, with a cutoff of 450 eV, real-space projectors, Gaussian smearing of 0.05 eV, the Γ point, and the Coulomb kernel cut off across the vacuum. The PAW files are O, Zn, H, Sn_d, C and N_GW. Each energy is the difference of two self-consistent total energies, with and without the hole (ΔSCF). The hole is spherical and has no spin, and the rest of the core is frozen. The runs have no spin. The electron leaves the slab. Our own classical correction turns the thin slab, with a hole in every cell, into a thick solid with one hole. It treats the hole as a charge in a layered dielectric (after Komsa and Pasquarello, Phys. Rev. Lett. 110, 095505, 2013), whose permittivity is the slab's own answer to a field in r²SCAN. With a hole the bands' fillings are held, with few or no empty bands, so VASP's warnings of too few bands and of their order are expected. The energy is minimised until a step gains under 3 meV, or for at most 16 steps (twice, if those still gain over 30), in PBEsol from the ground state's orbitals, and then in each other functional from the last one's. That aims at the state which grows out of the ground state, though where the hole pulls an empty level down, electrons can drift into it. Charges are Bader's, from critic2, and count the hole's own. They're only a rough guide to a shift, since a hole makes its atom's basin swell, and the border between two atoms of one element moves easily. So a species' gain of Bader electrons overstates what the hole draws from the slab, most of all where its atom is bonded to the surface. A bond here is a distance within about 0.4 Å of the sum of two covalent radii.", "scale": "The calculation gives only differences, so each functional is made to match one measured line of each element, which no shift depends on: Sn 3d5/2 at 484.9 eV from the Fermi level in white tin (as given by the X-Ray Data Booklet), with HSE06 made to match r²SCAN on SnMe4 gas instead; O 1s at 539.9 eV in H2O gas (as given by Ozaki et al., 2016); N 1s at 405.52 eV in NH3 gas (as given by Jana and Herbert, 2023); C 1s at 290.84 eV in CH4 gas (as given by Wang and Chong, 2025); Zn 2p3/2 at 1021.8 eV from the Fermi level in zinc (as given by the X-Ray Data Booklet), with HSE06 made to match r²SCAN on ZnMe2 gas instead. ", "known_errors": "Our lab check was on OH, water and small molecules on oxides, half of them on TiO₂. r²SCAN missed 14 measured shifts between two lines of one element in one sample by 0.30 eV on average, or 11% of their mean size (HSE06 by 0.31 eV and PBEsol by 0.29 eV), and by 1.1 at most, and had the right sign in 14 of the 14 of 0.2 eV or more. It missed 4 distances between lines of unlike elements by 0.34 eV on average, or 0.16% (HSE06 by 0.26 eV and PBEsol by 0.53 eV), and by 0.5 at most. That met our own marks. It had no case like this one, with such a species on this sort of substrate, so these values' errors may be larger. The scale of Sn and Zn is set in a metallic crystal, and carries over to other materials less well. On such scales r²SCAN's binding energies of gases were off from measurements by -0.1 to +0.1 eV for Sn, -1.2 to -0.3 eV for Ti, -1.1 to -0.3 eV for Cr, +0.3 to +0.4 eV for Fe and +0.2 to +0.9 eV for Co (at most 0.3%), and no other element was tested. A distance between such a line and another element's has that error too, and shifts between like compounds should be surer. On the molecules by which we chose the PAW files, r²SCAN's shifts differed on average from those of all-electron PySCF, whose whole core relaxes, by 0.03 eV for Sn (1%; 5 molecules; 0.17 eV in the final-state part alone), 0.03 eV for O (2%; 8 molecules; 0.05 eV in the final-state part alone), 0.04 eV for N (1%; 8 molecules; 0.02 eV in the final-state part alone), 0.05 eV for C (1%; 10 molecules; 0.03 eV in the final-state part alone) and 0.14 eV for Zn (6%; 3 molecules; 0.29 eV in the final-state part alone). In tests on a few insulators and semiconductors, a line moved by 0.03 eV on average and 0.16 at most with the holes twice as far apart, at the same coverage (21 holes, in PBEsol); by 0.03 eV on average and 0.10 at most with a thicker slab (9 holes, in PBEsol); by 0.01 eV on average and 0.08 at most with a finer k-mesh (15 holes, in PBEsol); by 0.03 eV on average and 0.13 at most with a cutoff of 600 eV and exact projectors (9 holes, in r²SCAN). Between our thin slabs of one compound, the distance of the substrate's own lines from each other varies by up to about 0.4 eV (0.7 in SrTiO₃). No shift of a surface species from a free molecule was checked against measurements, and such a one also has the error of the face's vacuum level. The lines are for this coverage, and include the field of the species in the other cells. In three PBEsol tests outside metals, a quarter of the coverage moved a line by 0.14 to 0.37 eV, or 14 to 27% of the species' change to the vacuum level. A line also depends on its structure: bonds 0.02 Å shorter moved one molecule's Hf 4f by 0.22 eV.", "not_calculated": "The lines of 2 further sorts of atom in or beside the species.", "substrate": {"about": "Its own lines are of a hole on one atom near the clean slab's middle, which is only 5 Å under its outermost atoms, moved by their initial-state shifts to the mean of that element's atoms there.", "doubt": "This polar slab has a field of its own, which tilted the inner levels by about 0.14 eV a bilayer in a PBEsol test of one ending. That lowers the top's lines against the substrate's own by roughly 0.2 eV, which isn't taken out, and can be most of a shift.", "binding_energy_eV": {"Zn 2p3/2": {"r²SCAN": 1024.07, "HSE06": 1024.06, "PBEsol": 1024.09}, "O 1s": {"r²SCAN": 533.28, "HSE06": 533.11, "PBEsol": 533.52}}, "standard_deviation_of_those_atoms'_levels_in_r²SCAN_eV": {"Zn": 0.13, "O": 0.07}, "electronic_permittivity_in_the_slab's_middle_in_r²SCAN": 4.7, "change_of_the_vacuum_level_from_the_clean_face's_in_r²SCAN_eV": 1.45}, "lines": [{"line": "Sn 3d5/2", "atom": "Sn1", "which_is": "Sn in C4H13N2OSn, bonded to 2 N and O, and to 2 O of the surface", "atoms_like_it_with_itself": 1, "bond_lengths_ang": {"N": [2.03, 2.26], "O": [2.18], "surface O": [1.94, 2.07]}, "height_over_the_clean_face's_outermost_heavy_atom_ang": 1.2, "binding_energy_eV": {"r²SCAN": 489.29, "HSE06": 489.38, "PBEsol": 489.15}, "shifts": [{"from": "free Sn(NMe2)4's Sn bonded to 4 N", "eV": {"r²SCAN": -2.19, "HSE06": -2.2, "PBEsol": -2.18}, "initial-state_part_in_r²SCAN_eV": -1.26, "final-state_part_in_r²SCAN_eV": -0.93}], "in_r²SCAN": {"bader_charge_without_and_with_the_hole_e": [2.29, 2.51], "species'_gain_of_bader_electrons_with_the_hole": 0.37, "correction_for_the_hole's_images_already_included_eV": 3.33}}, {"line": "O 1s", "atom": "O2", "which_is": "O in C4H13N2OSn, bonded to H and Sn, and to Zn of the surface", "atoms_like_it_with_itself": 1, "bond_lengths_ang": {"H": [0.97], "Sn": [2.18], "surface Zn": [2.02]}, "hydrogen_bonds": ["donated to O, 2.21 Å from the H"], "height_over_the_clean_face's_outermost_heavy_atom_ang": 0.7, "binding_energy_eV": {"r²SCAN": 534.22, "HSE06": 534.12, "PBEsol": 534.3}, "shifts": [{"from": "the substrate's own line", "eV": {"r²SCAN": 0.94, "HSE06": 1.01, "PBEsol": 0.77}, "initial-state_part_in_r²SCAN_eV": 0.03, "final-state_part_in_r²SCAN_eV": 0.91}, {"from": "free H2O's O bonded to 2 H", "eV": {"r²SCAN": -5.68, "HSE06": -5.78, "PBEsol": -5.61}, "initial-state_part_in_r²SCAN_eV": -2.04, "final-state_part_in_r²SCAN_eV": -3.64}], "in_r²SCAN": {"bader_charge_without_and_with_the_hole_e": [-1.29, -0.86], "species'_gain_of_bader_electrons_with_the_hole": 0.27, "correction_for_the_hole's_images_already_included_eV": 3.21}}, {"line": "N 1s", "atom": "N3", "which_is": "N in C4H13N2OSn, bonded to 2 C and Sn, and to Zn of the surface", "atoms_like_it_with_itself": 1, "bond_lengths_ang": {"C": [1.47, 1.48], "Sn": [2.26], "surface Zn": [2.04]}, "height_over_the_clean_face's_outermost_heavy_atom_ang": 0.9, "binding_energy_eV": {"r²SCAN": 401.43, "HSE06": 401.44, "PBEsol": 401.64}, "shifts": [{"from": "free Sn(NMe2)4's N bonded to 2 C and Sn", "eV": {"r²SCAN": -1.95, "HSE06": -2.01, "PBEsol": -1.91}, "initial-state_part_in_r²SCAN_eV": -0.71, "final-state_part_in_r²SCAN_eV": -1.24}], "in_r²SCAN": {"bader_charge_without_and_with_the_hole_e": [-1.22, -1.19], "species'_gain_of_bader_electrons_with_the_hole": 0.3, "correction_for_the_hole's_images_already_included_eV": 3.27}}, {"line": "C 1s", "atom": "C4", "which_is": "C in C4H13N2OSn, bonded to 3 H and N", "atoms_like_it_with_itself": 4, "bond_lengths_ang": {"H": [1.09, 1.1, 1.1], "N": [1.45]}, "height_over_the_clean_face's_outermost_heavy_atom_ang": 3.8, "binding_energy_eV": {"r²SCAN": 288.73, "HSE06": 288.72, "PBEsol": 288.76}, "shifts": [{"from": "free Sn(NMe2)4's C bonded to 3 H and N", "eV": {"r²SCAN": -2.24, "HSE06": -2.26, "PBEsol": -2.18}, "initial-state_part_in_r²SCAN_eV": -1.43, "final-state_part_in_r²SCAN_eV": -0.81}], "in_r²SCAN": {"bader_charge_without_and_with_the_hole_e": [0.41, -0.75], "species'_gain_of_bader_electrons_with_the_hole": 0.19, "range_of_the_like_atoms'_initial-state_shifts_from_this_one_eV": [-0.03, 0.3], "correction_for_the_hole's_images_already_included_eV": 3.72}}, {"line": "N 1s", "atom": "N5", "which_is": "N in C4H13N2OSn, bonded to 2 C and Sn", "atoms_like_it_with_itself": 1, "bond_lengths_ang": {"C": [1.45, 1.46], "Sn": [2.03]}, "height_over_the_clean_face's_outermost_heavy_atom_ang": 3.3, "binding_energy_eV": {"r²SCAN": 401.07, "HSE06": 401.13, "PBEsol": 401.3}, "shifts": [{"from": "free Sn(NMe2)4's N bonded to 2 C and Sn", "eV": {"r²SCAN": -2.3, "HSE06": -2.31, "PBEsol": -2.25}, "initial-state_part_in_r²SCAN_eV": -1.42, "final-state_part_in_r²SCAN_eV": -0.88}], "in_r²SCAN": {"bader_charge_without_and_with_the_hole_e": [-1.26, -1.18], "species'_gain_of_bader_electrons_with_the_hole": 0.26, "correction_for_the_hole's_images_already_included_eV": 3.59}}, {"line": "O 1s", "atom": "O6", "which_is": "surface O bonded to H and Zn, and to Sn of the species", "atoms_like_it_with_itself": 1, "bond_lengths_ang": {"H": [0.98], "Zn": [2.01], "species Sn": [2.07]}, "hydrogen_bonds": ["donated to O, 1.89 Å from the H"], "height_over_the_clean_face's_outermost_heavy_atom_ang": 0.5, "binding_energy_eV": {"r²SCAN": 534.57, "HSE06": 534.5, "PBEsol": 534.6}, "shifts": [{"from": "the substrate's own line", "eV": {"r²SCAN": 1.29, "HSE06": 1.38, "PBEsol": 1.08}, "initial-state_part_in_r²SCAN_eV": 0.43, "final-state_part_in_r²SCAN_eV": 0.86}], "in_r²SCAN": {"bader_charge_without_and_with_the_hole_e": [-1.32, -0.84], "correction_for_the_hole's_images_already_included_eV": 3.2}}, {"line": "Zn 2p3/2", "atom": "Zn7", "which_is": "surface Zn bonded to 3 O, and to N of the species", "atoms_like_it_with_itself": 1, "bond_lengths_ang": {"O": [1.99, 2.03, 2.04], "species N": [2.04]}, "height_over_the_clean_face's_outermost_heavy_atom_ang": -1.1, "binding_energy_eV": {"r²SCAN": 1024.34, "HSE06": 1024.38, "PBEsol": 1024.29}, "shifts": [{"from": "the substrate's own line", "eV": {"r²SCAN": 0.27, "HSE06": 0.32, "PBEsol": 0.21}, "initial-state_part_in_r²SCAN_eV": 0.25, "final-state_part_in_r²SCAN_eV": 0.02}], "in_r²SCAN": {"bader_charge_without_and_with_the_hole_e": [1.24, 1.8], "correction_for_the_hole's_images_already_included_eV": 3.05}}, {"line": "Zn 2p3/2", "atom": "Zn8", "which_is": "surface Zn bonded to 3 O, and to O of the species", "atoms_like_it_with_itself": 1, "bond_lengths_ang": {"O": [1.97, 1.99, 2.01], "species O": [2.02]}, "height_over_the_clean_face's_outermost_heavy_atom_ang": -1.2, "binding_energy_eV": {"r²SCAN": 1024.14, "HSE06": 1024.17, "PBEsol": 1024.1}, "shifts": [{"from": "the substrate's own line", "eV": {"r²SCAN": 0.07, "HSE06": 0.11, "PBEsol": 0.01}, "initial-state_part_in_r²SCAN_eV": -0.18, "final-state_part_in_r²SCAN_eV": 0.25}], "in_r²SCAN": {"bader_charge_without_and_with_the_hole_e": [1.31, 1.89], "correction_for_the_hole's_images_already_included_eV": 3.04}}, {"line": "O 1s", "atom": "O9", "which_is": "surface O bonded to Zn, and to Sn of the species", "atoms_like_it_with_itself": 1, "bond_lengths_ang": {"Zn": [1.91], "species Sn": [1.94]}, "hydrogen_bonds": ["accepted from O, 1.94 Å from the H"], "height_over_the_clean_face's_outermost_heavy_atom_ang": 0.5, "binding_energy_eV": {"r²SCAN": 532.2, "HSE06": 532.09, "PBEsol": 532.42}, "shifts": [{"from": "the substrate's own line", "eV": {"r²SCAN": -1.08, "HSE06": -1.02, "PBEsol": -1.1}, "initial-state_part_in_r²SCAN_eV": -1.15, "final-state_part_in_r²SCAN_eV": 0.07}], "in_r²SCAN": {"bader_charge_without_and_with_the_hole_e": [-1.23, -0.76], "correction_for_the_hole's_images_already_included_eV": 3.21}}], "agreement_of_the_functionals": {"shifts_whose_sign_they_agree_on": 9, "shifts_whose_sign_they_disagree_on": 0, "other_shifts_within_0.1_eV_of_zero_in_one_or_more": 1, "their_mean_span": "0.13 eV, or 7% of the shifts' mean size"}, "clean_face's_top_atoms'_binding_energies_in_r²SCAN_eV": ["O bonded to H and 3 Zn, 0.0 Å deep: 534.63", "Zn bonded to 5 O, 1.1 Å deep: 1024.53", "Zn bonded to 4 O, 1.4 Å deep: 1024.38", "O bonded to 4 Zn, 1.7 Å deep: 533.29", "O bonded to 4 Zn, 2.1 Å deep: 533.06"], "structure": {"about": "In Å, with z along the outward normal. The atoms with lines are numbered, and the rest of the species and the slab's nearest atoms follow.", "cell_ang": [[11.174, 0.0, 0.0], [-5.587, 9.677, 0.0], [0.0, 0.0, 26.0]], "atoms": ["Sn1 0.00 0.00 0.00", "O2 -2.10 -0.09 -0.57", "N3 2.24 -0.14 -0.31", "C4 -0.86 -1.32 2.53", "N5 -0.08 -0.20 2.02", "O6 -0.15 -1.92 -0.75", "Zn7 2.62 -0.06 -2.32", "Zn8 -2.89 -0.04 -2.43", "O9 0.04 1.80 -0.72", "C -0.37 1.03 2.74", "H -0.07 0.92 3.79", "H 0.19 1.86 2.32", "H -1.44 1.30 2.73", "H -0.59 -1.51 3.57", "H -0.65 -2.22 1.95", "H -1.95 -1.13 2.50", "C 2.85 1.02 0.35", "C 2.82 -1.35 0.31", "H 2.42 1.94 -0.04", "H 3.94 1.04 0.19", "H 2.68 1.00 1.44", "H 3.91 -1.35 0.19", "H 2.43 -2.26 -0.15", "H 2.59 -1.39 1.38", "H -2.49 -0.93 -0.29", "H 0.49 -2.64 -0.55", "Zn -0.15 1.61 -2.62", "H 0.95 3.52 -0.63", "O -2.02 1.55 -3.19", "O -2.07 -1.68 -3.19", "O 0.82 -0.07 -3.16", "O -4.79 -0.06 -3.08", "Zn -0.19 -1.69 -2.74", "O 3.62 1.61 -2.88", "O 3.63 -1.74 -2.90", "O -4.14 -2.17 -1.08", "H -3.74 1.55 -0.51", "O 1.32 -4.24 -1.10", "Zn 2.59 -3.41 -2.53", "H -4.40 -2.81 -0.40", "O 1.37 4.25 -1.11", "Zn 2.56 3.28 -2.47", "H 1.57 -4.93 -0.48", "O -4.19 2.18 -1.09", "O 0.85 3.06 -3.43", "O 0.84 -3.19 -3.39", "Zn -3.07 3.07 -2.50", "Zn -5.59 1.64 -2.46", "Zn -3.09 -3.22 -2.48"]}, "run_times": ["the ground state of a slab in VASP, in PBEsol and then r²SCAN and then HSE06, with its answer to a field (134 atoms): 2,105 s on 16 vCPUs (AMD EPYC).", "a core hole of a slab in VASP, in PBEsol and then r²SCAN and then HSE06, 9 runs (134 atoms): 1,323 to 2,337 s each on 16 vCPUs (AMD EPYC, Intel Xeon)."]}